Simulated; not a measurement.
{"formula": "KCl", "space_group": "Fm-3m", "property": "sound speeds, the Debye temperature, and rough estimates of the thermal conductivity", "method": {"name": "Christoffel's equation for sound, starting from the crystal as relaxed in LDA", "program": "dft", "run_in": "LDA", "by_quantity": ["Debye temperature, longitudinal speed of sound, transverse speed of sound: LDA, from the elastic constants"], "in_general": "The elastic constants, from strained cells in the ground state's own method, give the speeds and the Debye temperature. Cahill's model gives the conductivity of a glass, and Slack's formula a rough one for the crystal, with no scattering calculated and the anharmonicity guessed from Poisson's ratio. In our test on 51 measured crystals, with r²SCAN's elastic constants, Slack's was typically off by a factor of 2.6, either way. The ground state's own program gives the stresses. Our own scripts fit the elastic constants to them, and apply the published formulas."}, "structure": {"cell": {"a": 6.076}, "sites": [["K", "4a", 0, 0, 0], ["Cl", "4b", 0.5, 0.5, 0.5]], "relaxed_in": "LDA", "starting_structure": "a measured one from the Crystallography Open Database"}, "values": {"longitudinal_sound_speed_of_a_polycrystal_in_km/s": 4.26, "shear_sound_speed_of_a_polycrystal_in_km/s": 2.31, "Debye_mean_of_the_sound_speeds_in_km/s": 2.44, "highest_sound_speed_in_any_direction_in_km/s": 5.19, "lowest_sound_speed_in_any_direction_in_km/s": 1.71, "acoustic_impedance_of_a_polycrystal_in_MRayl": 9.4, "Debye_temperature_from_the_elastic_constants_in_K": 240, "least_lattice_thermal_conductivity_at_300_K_by_Cahill's_model_in_W/(m_K)": 0.51, "lattice_thermal_conductivity_at_300_K_by_Slack's_formula_in_W/(m_K)": 3.5}, "notes_on_the_results": {"notes": ["Sound, from the elastic constants by the DFT code's LDA: in a polycrystal 4.26 km/s lengthwise and 2.31 in shear, from a bulk modulus of 24.3 GPa, a shear modulus of 11.8 GPa and a density of 2.21 g/cm³. Its acoustic impedance is 9.4 MRayl.", "The three waves' speeds in km/s are 5.19, 1.71 and 1.71 along a. Over all directions they range from 1.71 to 5.19.", "Debye temperature: 240 K, from a mean speed of 2.44 km/s, which is over the single crystal's directions and weights the slowest waves most.", "Cahill's model gives 0.51 W/(m K) at 300 K for the conductivity that its lattice would have as a glass, which is roughly the least that it could have.", "Slack's formula gives 3.5 W/(m K) at 300 K, for 2 atoms in the primitive cell and a Grüneisen parameter of 1.72, which is only guessed from Poisson's ratio, 0.29. No scattering of phonons was calculated."]}, "run_times": {"this_calculation": ["LDA relaxation in a fixed cell for the elastic constants, 2 runs (2 atoms, 7×7×7 k-mesh, 1 step): 1 to 3 s each on 4 vCPUs (Intel Xeon)."]}}